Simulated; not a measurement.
{"formula": "NaSm3SiS7", "space_group": "P6_3", "property": "orbital make-up of the electronic states", "method": {"name": "r²SCAN, with Löwdin's projections of the states", "program": "our DFT code", "known_error": "In our tests on 61 crystals, our DFT code and VASP agreed within 0.05 eV on a centre and 1 point on a share nine times in ten, but another choice of orbitals often changes a share by 10 to 60% of itself, and typically moves a centre by 0.1 eV, or by 0.3 for an early metal's d and 0.7 for a metal's p."}, "notes": ["Our DFT code projects the states on free atoms' orbitals, made orthogonal by Löwdin's method, and our own script averages over energy, so counts and shares are approximate.", "A shell's centre is the mean energy of the middle 80% of its filled states, over all its element's atoms, and its marks are the means around their 10% and 90% points. Its count includes its share of the bonds, so a formally empty shell has one too.", "Energies are from the valence-band top, and states are counted down to −17 eV. A shell may have gaps between its marks, so its centre is a mean and needn't be a level. Weight in a distant band can pull a mark far out, and the centre too.", "The shares of the highest filled and the lowest empty state are means over any states that are degenerate with them. Those within 0.3 eV can differ, since a flatter band nearby can outweigh that state.", "The rest of the states lies in shells that aren't named, such as most elements' outer s, or in no orbital, as between the atoms. Most metals' empty p shells aren't projected on, so their neighbours' counts and shares take in part of that weight.", "The d shell of Sm is wide enough to take in part of the neighbours' states, so its weight in the filled states can be too high.", "The remaining notes are on the crystal's structure and ground state.", "Sm is calculated as trivalent, with its 4f electrons held in the core, so their moment and levels are left out. Its PAW file is pslibrary's, regenerated with an added f projector that was set by agreement with VASP.", "The gap in r²SCAN is usually too narrow, but the 4f levels that are left out, above all Pr's and Tb's, can really lie inside a wide gap, and make the real one narrower still."], "structure": {"cell": {"a": 10.157, "c": 5.732}, "sites": [["Na", "2a", 0, 0, 0], ["Sm", "6c", 0.1252, 0.3608, 0.269], ["Si", "2b", "1/3", "2/3", 0.8576], ["S", "2b", "1/3", "2/3", 0.4911], ["S", "6c", 0.0895, 0.2584, 0.7487], ["S", "6c", 0.1131, 0.5904, 0.0039]], "relaxed_in": "r²SCAN", "starting_structure": "a calculated one from the Materials Project"}, "values": {"filled_shells": {"Sm 5d": {"electrons_per_atom": 1.8, "centre_eV": null, "lower_mark_eV": null, "upper_mark_eV": -0.9}, "Si 3p": {"electrons_per_atom": 2.2, "centre_eV": null, "lower_mark_eV": null, "upper_mark_eV": -2.7}, "S 3p": {"electrons_per_atom": 4.8, "centre_eV": -2.03, "lower_mark_eV": -4.3, "upper_mark_eV": -0.5}}, "shares_within_0.3_eV_of_the_valence_band_top_percent": {"S 3p": 93, "Sm 5d": 5, "the rest": 3}, "shares_within_0.3_eV_of_the_conduction_band_bottom_percent": {"Sm 5d": 81, "S 3p": 6, "Si 3p": 2, "the rest": 11}, "shares_of_the_highest_filled_state_percent": {"S 3p": 94, "Sm 5d": 3, "the rest": 2}, "shares_of_the_lowest_empty_state_percent": {"Sm 5d": 81, "S 3p": 5, "Si 3p": 3, "the rest": 11}}, "ground_state": {"method": "r²SCAN", "program": "our DFT code", "energy_above_hull_meV_per_atom": 24, "magnetic_order_without_4f_moments": "none"}, "notes_on_the_results": {"notes": ["Part of Sm 5d lies far down, among the s bands, which pull its lower mark down to −11.1 eV, and can pull its centre too, which comes out at −3.11 eV, so neither is given as a value.", "Part of Si 3p lies far down, among the s bands, which pull its lower mark down to −12.4 eV, and can pull its centre too, which comes out at −6.87 eV, so neither is given as a value."]}, "run_times": {"this_property": ["Our DFT code, r²SCAN single point with density of states (24 atoms, 45 k-points, 490-point k-mesh for the density of states): 55 s on 16 vCPUs (AMD EPYC)."]}}